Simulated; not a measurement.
{"formula": "Ba2HoSbO6", "space_group": "Fm-3m", "property": "band gap", "method": {"name": "HSE06, without phonons or spin–orbit coupling, but for the values that name the coupling", "program": "our DFT code"}, "notes": ["Real 4f levels can lie within the gap, and absorb light below it.", "The remaining notes are on the crystal's structure and ground state.", "Ho is calculated as trivalent, with its 4f electrons held in the core, so their moment and levels are left out. Its PAW file is pslibrary's, regenerated with an added f projector that was set by agreement with VASP.", "The ground state's values with spin–orbit coupling are our DFT code's without it, plus the changes that VASP finds in r²SCAN, since our DFT code can't add it with our PAW files that hold 4f electrons in the core."], "structure": {"cell": {"a": 8.412}, "sites": [["Ba", "8c", 0.25, 0.25, 0.25], ["Ho", "4a", 0, 0, 0], ["Sb", "4b", 0.5, 0.5, 0.5], ["O", "24e", 0.2632, 0, 0]], "relaxed_in": "r²SCAN", "starting_structure": "a calculated one from the Materials Project"}, "values": {"band_gap_eV": 5.61, "gap_type": "direct", "valence_top_at": "Γ", "conduction_bottom_at": "Γ", "least_direct_gap_eV": 5.61, "band_gap_with_spin_orbit_eV": 5.6, "least_direct_gap_with_spin_orbit_eV": 5.6}, "ground_state": {"method": "r²SCAN", "program": "our DFT code", "energy_above_hull_meV_per_atom": 0, "band_gap_eV": 4.63, "band_gap_with_spin_orbit_eV": 4.63, "magnetic_order_without_4f_moments": "none"}, "notes_on_the_results": {"notes": ["The gap with spin–orbit coupling is HSE06's, less the 0.01 eV that the coupling takes from the gap in VASP's r²SCAN on this structure. That is only an estimate. The least direct gap with it is estimated in the same way. The coupling can't be added in our DFT code, since our PAW files with 4f electrons in the core are only scalar-relativistic."], "on_the_method": {"known_error": "In our tests on crystals other than halides to which it gave 4 to 6 eV, HSE06 missed 14 measured band gaps by 0.4 eV on average, nearly always too narrow, and 28 edges of absorption by as much, either way."}}, "run_times": {"this_property": ["Our DFT code, HSE06 single point with band energies (10 atoms, 4×4×4 k-mesh, bands at 1 k-point): 24 s on 16 vCPUs (AMD EPYC)."]}}